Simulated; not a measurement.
{"formula": "Ca2Pt4InSn3", "space_group": "P-4m2", "property": "plasma frequency and Fermi velocity", "method": {"name": "r²SCAN", "program": "The DFT code and BoltzTraP2 26.3.1", "known_error": "In our tests on 28 metals, its plasma frequencies missed the measured ones by 13% in the median and were mostly too high, most of all in the magnets Fe and FeSn, at 1.7 and 2.6 times the measured."}, "notes": ["BoltzTraP2 interpolated the bands from 1507 irreducible k-points. The sums over the Fermi surface are at 300 K, without spin–orbit coupling. The plasma frequency is Drude's, unscreened. All electrons are taken to have one mean free path λ, which isn't calculated. Correlations that make electrons heavier are left out."], "structure": {"cell": {"a": 4.501, "c": 10.978}, "sites": [["Ca", "2g", 0, 0.5, 0.2434], ["Pt", "1a", 0, 0, 0], ["Pt", "1b", 0.5, 0.5, 0], ["Pt", "2g", 0, 0.5, 0.6361], ["In", "1c", 0.5, 0.5, 0.5], ["Sn", "1d", 0, 0, 0.5], ["Sn", "2g", 0, 0.5, 0.8717]], "relaxed_in": "r²SCAN", "starting_structure": "a calculated one from the Alexandria database"}, "values": {"plasma_frequency_eV": 4.65, "rms_fermi_velocity_1e5_m_per_s": 6.26, "resistivity_times_mean_free_path_1e-16_ohm_m2": 14.7, "lowest_plasma_frequency_eV": 2.96, "highest_plasma_frequency_eV": 5.3, "resistivity_times_mean_free_path_along_best_axis_1e-16_ohm_m2": 11.4, "resistivity_times_mean_free_path_along_worst_axis_1e-16_ohm_m2": 35.5}, "ground_state": {"method": "r²SCAN", "program": "dft", "energy_above_hull_meV_per_atom": 53, "magnetic_order": "none"}, "notes_on_the_results": {"notes": ["The plasma frequency is 5.30 eV in the ab plane and 2.96 along c, with a root mean square of 4.65. On their own k-mesh, these sums have 0.47 states per eV and atom at the Fermi level.", "The resistivity times λ is 11.4 × 10⁻¹⁶ Ω m² in the ab plane and 35.5 along c, with a harmonic mean of 14.7."]}, "run_times": {"this_property": ["r²SCAN single point with band energies (10 atoms, 196 k-points, bands at 42 k-points): 54 s on 4 vCPUs (Intel Xeon).", "r²SCAN single point with band energies, 9 runs (10 atoms, 196 k-points): from 8 s (bands at 105 k-points) to 1.8 min (bands at 320 k-points) on 16 vCPUs, summing to 6.4 min.", "BoltzTraP2, band interpolation and Boltzmann transport, 5 runs (10 atoms, 8 bands): from 4 s (42 irreducible k-points) to 19 s (1,507 irreducible k-points) on 4 vCPUs (Intel Xeon), summing to 42 s.", "Together these used 1.8 vCPU-hours."]}}